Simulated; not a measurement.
{"formula": "SrGeRuO5", "space_group": "C2/c", "property": "effective masses", "method": {"name": "r²SCAN without spin–orbit coupling or phonons, as the bare bands' conductivity masses, averaged over each edge's carriers at 300 K", "program": "The DFT code and BoltzTraP2 26.3.1", "known_error": "We have no test on magnets or on bands as narrow as its holes', whose masses depend strongly on the functional, and whose real carriers often hop as small polarons."}, "notes": ["A carrier's mass is the harmonic mean over directions.", "The distance to the next band is the least at one k-point, among the states within 0.1 eV of the edge.", "The moments are held in their order, which a real crystal may have lost at 300 K. Another order, even of nearly the same energy, can halve or double a heavy mass.", "The remaining notes are on the crystal's structure and ground state.", "r²SCAN can choose the wrong magnetic order, or give one to a crystal that really has none."], "caution": "Some of these results are doubtful; see the notes after them.", "values": {"electron_mass_mₑ": 1.0, "electron_masses_by_direction_mₑ": {"along c": 0.42, "normal to the bc plane": 3.3, "along b": 5.4}, "electron_density_of_states_mass_mₑ": 1.6, "effective_density_of_conduction_states_at_300_K_per_cm3": 5e+19, "distance_to_the_next_conduction_band_of_its_spin_eV": 0.0, "hole_mass_mₑ": 5.1, "hole_masses_by_direction_mₑ": {"at 5° from the normal to the bc plane": 3.1, "along b": 4.6, "at 5° from c": 19}, "hole_density_of_states_mass_mₑ": 5.6, "effective_density_of_valence_states_at_300_K_per_cm3": 3.3e+20, "distance_to_the_next_valence_band_of_its_spin_eV": 0.0}, "structure": {"cell": {"a": 6.83, "b": 9.164, "c": 7.175, "beta": 113.78}, "sites": [["Sr", "4e", 0, 0.3362, 0.25], ["Ge", "4e", 0, 0.6902, 0.25], ["Ru", "4a", 0, 0, 0], ["O", "4e", 0, 0.0543, 0.25], ["O", "8f", 0.1064, 0.2061, 0.6067], ["O", "8f", 0.1878, 0.4298, 0.9231]], "relaxed_in": "r²SCAN", "starting_structure": "a calculated one from the Alexandria database"}, "ground_state": {"method": "r²SCAN", "program": "dft", "energy_above_hull_meV_per_atom": 18, "magnetic_order": "antiferromagnetic"}, "notes_on_the_results": {"notes": ["The gap of these bands, 0.48 eV, is well under HSE06's, 2.00, but HSE06 can overstate the gaps of such compounds, so either may be the nearer.", "The real crystal may be a metal, without these band edges.", "The magnetic cell is twice as large as the crystal's primitive cell. That folds the bands, so the next band can be the same one, brought from another wavevector.", "The remaining notes are on the crystal's structure and ground state.", "Without a U, the gap in r²SCAN of a compound with moments on an open d shell can be several times too narrow.", "The ground state leaves out spin–orbit coupling, which is strong on Ru, and can change or remove the moments, and with them the order and any gap."]}, "run_times": {"this_property": ["r²SCAN single point with band energies, 5 runs (32 atoms, 96 k-points, spin-polarised): from 35 s (bands at 50 k-points) to 1.7 min (bands at 320 k-points) on 16 vCPUs (AMD EPYC), summing to 7.2 min.", "BoltzTraP2, band interpolation and Boltzmann transport (32 atoms, 12 bands, 554 irreducible k-points): 8 s on 4 vCPUs (AMD EPYC).", "Together these used 1.9 vCPU-hours."]}}